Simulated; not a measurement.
{"material": "amorphous Si₀.₈La₀.₂O₁.₁₆N₀.₅ on Si", "family": "amorphous insulators on silicon, germanium and other cubic channels", "design": {"channel": "Si", "host": "Si", "guest": "La", "share": 0.2, "nitrogen": 0.3}, "what": "one cell of amorphous Si₀.₈La₀.₂O₁.₁₆N₀.₅", "formula": "La9N21O50Si34", "method": "Quenched from the melt with the learned potential PET-MAD, which also gave the vibrations, and relaxed with its cell in r²SCAN (our DFT code). The gap with vibrations is from one snapshot, so its difference from the gap at rest is noisy. A gap is at Γ. It passes over one filled level for every 20 anions, and up to as many empty ones that are spread over fewer than ten atoms. The optical permittivity is from r²SCAN in VASP.", "check_against_measurements": {"summary": "This method failed its check, against internal photoemission from one group on 12 channels and photoemission from seven groups on silicon. Between channels, a change in the insulator's conduction edge over the channel's valence edge was 0.68 eV off (root mean square), where 0.5 was allowed and predicting no change gives 0.70. A change of insulator was 0.69 eV off for electrons, against 0.64, and 0.87 for holes, against 0.92. Without silica, both were about twice as far off as predicting no change. Against internal photoemission, the conduction edges of insulators other than silica lay 0.5 eV too low on silicon, on average, and 0.5 eV too high on germanium. Barriers for holes were 0.7 eV too high on average, and Al₂O₃'s and HfO₂'s on silicon 0.9 to 2.3 eV too high. Nine of the alloy channels weren't compared, SiGe among them. The channel's gap, which the barrier for electrons subtracts, is unchecked, as are the density, the permittivity and the bonds.", "properties": {}}, "caveats": ["By our own rule, a cell is partly crystallised if its cations' strongest Bragg peak is over half a perfect crystal's. Glassy ones have 0.15 to 0.4 of it, and some lie between.", "The hybrid's gaps of these glasses can miss those of real films by about 2 eV either way. Silica's is 9.9 eV against a measured 8.9 (Afanas'ev and Stesmans, 2000)."], "quench_ps": 13.8, "partly_crystallised": false, "density_g_cm3": 3.23, "optical_permittivity_zz": 2.931, "gap_ev": {"r2scan": 3.752, "hse06": 4.7, "dielectric_dependent_pbe0": 6.238, "dielectric_dependent_pbe0_with_vibrations": 6.187}, "cations": {"La": {"anions_around": 6.556, "median_bond_angstrom": 2.56}, "Si": {"anions_around": 4.0, "median_bond_angstrom": 1.666}}, "largest_force_left_ev_angstrom": 0.053, "structure_from_learned_potential": {"lattice_angstrom": [[11.928, 0.0, 0.0], [0.0, 11.928, 0.0], [0.0, 0.0, 11.928]], "sites_fractional": [["Si", 0.285, 0.6512, 0.0274], ["Si", 0.6374, 0.9278, 0.9479], ["La", 0.0156, 0.7841, 0.9733], ["La", 0.7482, 0.4263, 0.6034], ["Si", 0.5263, 0.2806, 0.0052], ["O", 0.8646, 0.9815, 0.4656], ["O", 0.5288, 0.2174, 0.127], ["N", 0.5076, 0.1447, 0.6881], ["Si", 0.7335, 0.6169, 0.7828], ["O", 0.1779, 0.6247, 0.1133], ["O", 0.9971, 0.854, 0.3527], ["N", 0.2647, 0.5975, 0.5329], ["Si", 0.6837, 0.4658, 0.3039], ["O", 0.828, 0.7091, 0.3347], ["O", 0.6102, 0.3885, 0.0275], ["O", 0.7414, 0.9099, 0.863], ["O", 0.7305, 0.4779, 0.1758], ["O", 0.0322, 0.4674, 0.2068], ["O", 0.485, 0.921, 0.3566], ["La", 0.3525, 0.0398, 0.6808], ["O", 0.8434, 0.9254, 0.6746], ["Si", 0.891, 0.7973, 0.6873], ["La", 0.9575, 0.3313, 0.3702], ["Si", 0.6879, 0.7179, 0.3304], ["O", 0.7784, 0.4449, 0.4012], ["O", 0.2901, 0.4202, 0.1549], ["Si", 0.1688, 0.2268, 0.6969], ["N", 0.7414, 0.6309, 0.925], ["O", 0.0279, 0.1662, 0.452], ["Si", 0.8511, 0.5327, 0.9213], ["O", 0.0704, 0.97, 0.5337], ["Si", 0.9665, 0.8947, 0.4812], ["Si", 0.6307, 0.1379, 0.6127], ["O", 0.0402, 0.5479, 0.6764], ["O", 0.5627, 0.8106, 0.9392], ["N", 0.5962, 0.3527, 0.317], ["N", 0.7059, 0.1032, 0.7347], ["Si", 0.9222, 0.7758, 0.265], ["N", 0.6547, 0.2644, 0.5478], ["Si", 0.3602, 0.9204, 0.4209], ["O", 0.6312, 0.5735, 0.7024], ["Si", 0.0452, 0.4378, 0.605], ["N", 0.209, 0.7287, 0.9261], ["Si", 0.2992, 0.4122, 0.018], ["Si", 0.2724, 0.2377, 0.9242], ["N", 0.845, 0.4127, 0.9927], ["O", 0.78, 0.7172, 0.6972], ["O", 0.1539, 0.268, 0.2591], ["N", 0.3169, 0.5341, 0.9551], ["Si", 0.652, 0.2489, 0.406], ["Si", 0.0738, 0.1048, 0.5609], ["O", 0.972, 0.7846, 0.7921], ["O", 0.1105, 0.982, 0.8672], ["N", 0.7547, 0.0184, 0.2663], ["O", 0.3949, 0.7015, 0.0867], ["O", 0.5881, 0.2149, 0.9042], ["Si", 0.7916, 0.9996, 0.774], ["Si", 0.7614, 0.048, 0.4092], ["O", 0.9514, 0.1527, 0.2246], ["O", 0.6912, 0.9586, 0.066], ["N", 0.3476, 0.8252, 0.5247], ["O", 0.2041, 0.1566, 0.5779], ["O", 0.1503, 0.6087, 0.333], ["N", 0.5536, 0.1551, 0.3477], ["O", 0.2549, 0.9478, 0.3451], ["Si", 0.1405, 0.0508, 0.9863], ["O", 0.3385, 0.9049, 0.8376], ["O", 0.8266, 0.5094, 0.7794], ["Si", 0.2902, 0.7741, 0.8219], ["Si", 0.527, 0.0377, 0.4182], ["Si", 0.7355, 0.9026, 0.1819], ["N", 0.0443, 0.1435, 0.6997], ["O", 0.6522, 0.7626, 0.4518], ["N", 0.1808, 0.3462, 0.9614], ["O", 0.1061, 0.9774, 0.0915], ["O", 0.6284, 0.5913, 0.3191], ["O", 0.2758, 0.4294, 0.3705], ["La", 0.5505, 0.7321, 0.5994], ["Si", 0.0924, 0.5884, 0.2113], ["Si", 0.2691, 0.7248, 0.5753], ["Si", 0.2672, 0.344, 0.2646], ["O", 0.2245, 0.7495, 0.7017], ["N", 0.6464, 0.0346, 0.5016], ["O", 0.9488, 0.7874, 0.5617], ["Si", 0.4783, 0.8652, 0.8339], ["N", 0.7842, 0.255, 0.1396], ["N", 0.7847, 0.1919, 0.3748], ["O", 0.8691, 0.8541, 0.1647], ["O", 0.0014, 0.6926, 0.1943], ["O", 0.0483, 0.1525, 0.9434], ["N", 0.5345, 0.0026, 0.8853], ["Si", 0.8122, 0.1544, 0.2314], ["La", 0.1438, 0.5266, 0.8381], ["La", 0.1234, 0.0653, 0.2768], ["Si", 0.7407, 0.3746, 0.0803], ["N", 0.6577, 0.7888, 0.2121], ["O", 0.42, 0.729, 0.8082], ["O", 0.2549, 0.1207, 0.0021], ["O", 0.0941, 0.4541, 0.4767], ["N", 0.264, 0.1959, 0.7904], ["N", 0.3904, 0.3068, 0.9744], ["O", 0.3726, 0.2601, 0.2761], ["Si", 0.5776, 0.1172, 0.8099], ["La", 0.9993, 0.3127, 0.0723], ["O", 0.405, 0.0411, 0.4882], ["O", 0.895, 0.0477, 0.8467], ["La", 0.5781, 0.6523, 0.07], ["Si", 0.0206, 0.0829, 0.8251], ["Si", 0.2035, 0.528, 0.4295], ["Si", 0.5062, 0.2514, 0.2561], ["O", 0.9788, 0.5853, 0.9368], ["O", 0.9314, 0.3702, 0.5746], ["O", 0.5246, 0.8821, 0.7057], ["O", 0.1361, 0.3576, 0.6764]]}, "structure_after_r2scan": {"lattice_angstrom": [[11.971, -0.207, -0.012], [-0.207, 11.96, -0.005], [-0.012, -0.005, 11.849]], "sites_fractional": [["Si", 0.2862, 0.656, 0.0347], ["Si", 0.64, 0.9206, 0.9437], ["La", 0.0182, 0.7842, 0.9805], ["La", 0.7476, 0.425, 0.6057], ["Si", 0.5246, 0.2804, 0.0017], ["O", 0.8616, 0.9789, 0.4633], ["O", 0.5197, 0.214, 0.1222], ["N", 0.5084, 0.1343, 0.6851], ["Si", 0.7345, 0.6202, 0.7838], ["O", 0.1758, 0.6212, 0.1153], ["O", 0.995, 0.8529, 0.3552], ["N", 0.2795, 0.6046, 0.5322], ["Si", 0.6887, 0.4604, 0.3003], ["O", 0.8241, 0.7057, 0.3388], ["O", 0.6123, 0.3863, 0.0281], ["O", 0.7413, 0.9071, 0.8558], ["O", 0.7457, 0.4679, 0.1761], ["O", 0.0295, 0.467, 0.2124], ["O", 0.4751, 0.915, 0.3582], ["La", 0.3448, 0.0385, 0.6748], ["O", 0.8565, 0.9345, 0.678], ["Si", 0.8927, 0.8037, 0.6927], ["La", 0.9579, 0.3347, 0.3731], ["Si", 0.6844, 0.71, 0.3306], ["O", 0.7785, 0.4445, 0.4028], ["O", 0.3026, 0.4213, 0.1571], ["Si", 0.1692, 0.2291, 0.6978], ["N", 0.7415, 0.6271, 0.9273], ["O", 0.023, 0.1694, 0.4527], ["Si", 0.8507, 0.5334, 0.9206], ["O", 0.068, 0.9752, 0.532], ["Si", 0.9633, 0.8962, 0.4825], ["Si", 0.6307, 0.133, 0.609], ["O", 0.0507, 0.5503, 0.6792], ["O", 0.5616, 0.8039, 0.9332], ["N", 0.5997, 0.3466, 0.3128], ["N", 0.7061, 0.1021, 0.732], ["Si", 0.9206, 0.7716, 0.2686], ["N", 0.6561, 0.2594, 0.5442], ["Si", 0.3499, 0.9257, 0.4194], ["O", 0.6321, 0.5731, 0.7028], ["Si", 0.051, 0.4396, 0.608], ["N", 0.2106, 0.7305, 0.9333], ["Si", 0.3056, 0.4172, 0.0188], ["Si", 0.2726, 0.2431, 0.923], ["N", 0.8451, 0.4083, 0.984], ["O", 0.7797, 0.7246, 0.7025], ["O", 0.1576, 0.2734, 0.2614], ["N", 0.3258, 0.5426, 0.9626], ["Si", 0.6539, 0.2438, 0.4015], ["Si", 0.0696, 0.1089, 0.5613], ["O", 0.9724, 0.7904, 0.7988], ["O", 0.1057, 0.9867, 0.8677], ["N", 0.7592, 0.015, 0.2616], ["O", 0.3929, 0.7112, 0.0979], ["O", 0.5829, 0.213, 0.9004], ["Si", 0.7929, 0.0035, 0.7735], ["Si", 0.7618, 0.046, 0.4052], ["O", 0.9524, 0.1621, 0.2208], ["O", 0.6982, 0.9474, 0.0616], ["N", 0.3221, 0.844, 0.5322], ["O", 0.2009, 0.1625, 0.576], ["O", 0.1559, 0.6085, 0.3368], ["N", 0.5548, 0.1485, 0.3402], ["O", 0.2498, 0.9558, 0.339], ["Si", 0.1391, 0.0554, 0.9874], ["O", 0.3408, 0.9041, 0.8332], ["O", 0.8291, 0.517, 0.7763], ["Si", 0.2874, 0.7739, 0.8237], ["Si", 0.5254, 0.0331, 0.4141], ["Si", 0.7383, 0.8965, 0.1809], ["N", 0.0425, 0.1458, 0.7009], ["O", 0.6411, 0.7425, 0.4534], ["N", 0.1852, 0.3512, 0.9623], ["O", 0.1022, 0.9813, 0.0926], ["O", 0.6291, 0.582, 0.3058], ["O", 0.2853, 0.4342, 0.3726], ["La", 0.5329, 0.7167, 0.6002], ["Si", 0.0922, 0.5885, 0.2171], ["Si", 0.2591, 0.7299, 0.5774], ["Si", 0.2745, 0.3463, 0.2678], ["O", 0.2165, 0.7441, 0.7072], ["N", 0.6454, 0.0318, 0.4963], ["O", 0.9472, 0.7898, 0.5655], ["Si", 0.4793, 0.862, 0.8277], ["N", 0.7817, 0.2472, 0.1297], ["N", 0.7853, 0.1901, 0.3698], ["O", 0.87, 0.8467, 0.1655], ["O", 0.0021, 0.69, 0.2019], ["O", 0.0507, 0.1567, 0.9458], ["N", 0.5394, 0.9955, 0.8829], ["Si", 0.8131, 0.1533, 0.2258], ["La", 0.1468, 0.5306, 0.8442], ["La", 0.1216, 0.073, 0.2773], ["Si", 0.7433, 0.3693, 0.0758], ["N", 0.6563, 0.7849, 0.2143], ["O", 0.4135, 0.727, 0.805], ["O", 0.2543, 0.1267, 0.0034], ["O", 0.1045, 0.4538, 0.4809], ["N", 0.2647, 0.1974, 0.7894], ["N", 0.3928, 0.3144, 0.9688], ["O", 0.3743, 0.2595, 0.2811], ["Si", 0.5781, 0.1125, 0.808], ["La", 0.9976, 0.3157, 0.0707], ["O", 0.4039, 0.046, 0.4827], ["O", 0.8897, 0.0583, 0.8542], ["La", 0.5689, 0.6512, 0.0715], ["Si", 0.017, 0.0865, 0.8277], ["Si", 0.2136, 0.5303, 0.4321], ["Si", 0.5054, 0.2464, 0.2534], ["O", 0.9791, 0.587, 0.9404], ["O", 0.9336, 0.3758, 0.5764], ["O", 0.5251, 0.8736, 0.6985], ["O", 0.1364, 0.359, 0.6816]]}, "run_times": ["r²SCAN and HSE06 on the channel's crystal in our DFT code (8 atoms): 26 s on 16 vCPUs (Intel Xeon).", "melt, quench and vibrations of the glass with PET-MAD, 6 runs (114 atoms): 2,198 to 2,307 s each on 4 vCPUs (AMD EPYC).", "r²SCAN relaxation of the glass in our DFT code, 6 runs (114 atoms): 199 to 964 s each on 16 vCPUs (AMD EPYC, Intel Xeon).", "levels of the glass in our DFT code, once with HSE06 and twice with dielectric-dependent PBE0, 6 runs (114 atoms): 216 to 518 s each on 16 vCPUs (AMD EPYC, Intel Xeon).", "melt and quench of the insulator on the channel with PET-MAD, 10 runs (232 atoms): 568 to 1,410 s each on 16 vCPUs (AMD EPYC, Intel Xeon).", "r²SCAN relaxation of the stack in our DFT code, 10 runs (232 atoms): 103 to 299 s each on 16 vCPUs (AMD EPYC, Intel Xeon)."]}